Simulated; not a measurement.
{"formula": "BaSrAuAl", "space_group": "R3m", "property": "electric field gradients and quadrupole couplings", "method": {"name": "r²SCAN+rVV10", "program": "dft", "known_error": "These runs use the DFT code's usual PAW data, as the ground state did."}, "notes": ["The gradients are for atoms at rest. Vzz is the tensor's principal value of largest size. A coupling is the size of eQVzz/h, for the isotope's tabulated quadrupole moment Q (Stone, IAEA, INDC(NDS)-0833, 2021).", "Spin–orbit coupling is left out, which can move the gradients at and beside Au. In our tests it moved some heavy elements' by next to nothing, and Bi's in Bi₂Se₃ by over half.", "The gradients are those of the magnetic state, whose order, uneven filling of the orbitals or slight distortion can give a site a gradient or an asymmetry that the structure's symmetry forbids. Where it makes a site's atoms differ, the largest is given. An NQR line leaves out the hyperfine field of that order, which would split it.", "The remaining notes are on the crystal's structure and ground state.", "r²SCAN+rVV10 can give a metal moments that are too large, or that the real one lacks, and can choose the wrong order."], "caution": "Some of these results are doubtful; see the notes after them.", "values": {"sites": {"Ba": {"Vzz_1e21_V_per_m2": -4.97, "asymmetry": 0.0, "isotope": "137Ba", "quadrupole_coupling_size_MHz": 28.3, "highest_NQR_line_MHz": 14.2}, "Sr": {"Vzz_1e21_V_per_m2": 0.8, "asymmetry": 0.0, "isotope": "87Sr", "quadrupole_coupling_size_MHz": 5.87, "highest_NQR_line_MHz": 0.978}, "Au": {"Vzz_1e21_V_per_m2": 27.7, "asymmetry": 0.0, "Vzz_axis": "along c", "isotope": "197Au", "quadrupole_coupling_size_MHz": 367, "highest_NQR_line_MHz": 183}, "Al": {"Vzz_1e21_V_per_m2": 2.09, "asymmetry": 0.0, "isotope": "27Al", "quadrupole_coupling_size_MHz": 7.41, "highest_NQR_line_MHz": 2.22}}}, "structure": {"cell": {"a": 4.526, "c": 25.309}, "sites": [["Ba", "3a", 0, 0, 0], ["Sr", "3a", 0, 0, 0.1723], ["Au", "3a", 0, 0, 0.4249], ["Al", "3a", 0, 0, 0.7567]], "relaxed_in": "r²SCAN+rVV10", "starting_structure": "a calculated one from the Alexandria database"}, "ground_state": {"method": "r²SCAN+rVV10", "program": "dft", "energy_above_hull_meV_per_atom": 64, "magnetic_order": "ferromagnetic", "kind_of_order_is_decided_in_this_method": false}, "notes_on_the_results": {"notes": ["By Löwdin's projections in the DFT code, Au's d orbitals hold 9.60 electrons, and dxy + dx²−y² − (dxz + dyz)/2 − dz² is −0.05, with z along the axis of Vzz. These counts move charge from anions to cations, so they compare only between sites with like neighbours, and to about 0.03 electron. A positive imbalance makes Vzz more positive, but uneven p orbitals, which aren't counted, often outweigh it.", "The gradient at Au is less sure than the known error says. Those of linear gold(I) were 11 to 38% too small, and those of square-planar gold(III) up to 1.9 mm/s off, most of all where the measured one is near zero.", "At Ba, Sr and Al, a coarser mesh of k-points may change the gradient by up to a quarter, or by 0.04 × 10²¹ V/m² where it is small.", "The remaining notes are on the crystal's structure and ground state.", "The magnetic order is undecided, since no order with opposed spins was tried."]}, "run_times": {"this_property": ["r²SCAN+rVV10 single point with electric field gradients (4 atoms, 8,000 k-points, spin-polarised): 1.8 min on 16 vCPUs (AMD EPYC).", "r²SCAN+rVV10 single point with electric field gradients on a coarser k-mesh as a check (4 atoms, 2,916 k-points, spin-polarised): 5.8 min on 4 vCPUs (Intel Xeon).", "r²SCAN+rVV10 single point (4 atoms, 1,728 k-points, spin-polarised): 36 s on 16 vCPUs (AMD EPYC).", "Together these used 62 vCPU-minutes."]}}